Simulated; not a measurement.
{"formula": "YBiSe3", "space_group": "P2_1/m", "property": "Seebeck coefficient against doping and temperature", "of": {"carriers": "electrons"}, "method": {"name": "Boltzmann equation at a constant relaxation time, on HSE06's bands with spin–orbit coupling, as our own script fitted them to its levels and r²SCAN's", "program": "The DFT code and BoltzTraP2 26.3.1", "known_error": "In our tests on 16 doped crystals with gaps under 1 eV in r²SCAN, it missed 66 measured coefficients by 20 μV/K in the median, and nine in ten by under 70. Our checks add no k-points between the lines that a note describes, so a value can occasionally be off by several times what they show, above all where many bands cross near an edge, as in a supercell."}, "notes": ["Each mass is that of one parabolic band with as many electrons and the same conductivity or Seebeck coefficient. Those are of the electrons alone, and count the undoped crystal's own among them.", "While one sign of carrier conducts, the coefficient depends on how the relaxation time changes with energy, and not on its length. The second set of values has scattering in proportion to the density of states, which in doped crystals missed measurements by more, nearly always falling short, and sometimes had the wrong sign.", "The highest power factor is sought among the dopings of 10¹⁷ to 10²¹ per cm³ that give the coefficient the carriers' own sign, and leave the Fermi level within 0.5 eV of the gap.", "Doping only moves the Fermi level in the static crystal's bands, which is crude at 10²¹ per cm³. Phonon drag and polarons are left out, and whether the crystal can be so doped or so heated isn't calculated.", "The remaining notes are on the crystal's structure and ground state.", "Without spin–orbit coupling, the gap in r²SCAN+rVV10 of a compound of Pb, Bi or Po can be far wider than the real one, as it is in PbTe and Bi₂Te₃.", "With spin–orbit coupling a gap in r²SCAN+rVV10 is usually too narrow, so it needn't be nearer the real one than the gap without."], "caution": "Some of these results are doubtful; see the notes after them.", "structure": {"cell": {"a": 7.117, "b": 4.118, "c": 10.389, "beta": 100.81}, "sites": [["Y", "2e", 0.235, 0.25, 0.4784], ["Bi", "2e", 0.3505, 0.25, 0.8555], ["Se", "2e", 0.5559, 0.25, 0.3531], ["Se", "2e", 0.748, 0.25, -0.0154], ["Se", "2e", 0.9761, 0.25, 0.6638]], "relaxed_in": "r²SCAN+rVV10", "starting_structure": "a calculated one from the Alexandria database"}, "values": {"net_doping_per_cm3": [1e+18, 1e+19, 1e+20, 1e+21], "seebeck_coefficient_microvolt_per_K": {"300 K": [-418, -227, -82, -18], "600 K": [-520, -325, -152, -37], "900 K": [-563, -386, -201, -54]}, "seebeck_coefficient_with_scattering_by_density_of_states_microvolt_per_K": {"300 K": [-365, -176, -33, -15], "600 K": [-451, -256, -79, -29], "900 K": [-494, -311, -126, -40]}, "seebeck_coefficient_by_axis_microvolt_per_K": {"best conducting": {"300 K": [-420, -229, -86, -31], "600 K": [-529, -334, -165, -55], "900 K": [-590, -404, -220, -71]}, "second": {"300 K": [-416, -224, -77, 11], "600 K": [-510, -314, -137, 10], "900 K": [-534, -365, -176, -2]}, "third": {"300 K": [-423, -231, -77, 30], "600 K": [-509, -312, -128, 16], "900 K": [-498, -356, -165, -15]}}, "conductivity_over_relaxation_time_1e18_per_ohm_m_s": {"300 K": [0.06, 0.59, 5.0, 23], "600 K": [0.05, 0.49, 4.3, 22], "900 K": [0.042, 0.4, 3.6, 21]}, "conductivity_over_relaxation_time_by_axis_1e18_per_ohm_m_s": {"best conducting": {"300 K": [0.092, 0.9, 7.8, 50], "600 K": [0.08, 0.79, 7.1, 48], "900 K": [0.07, 0.68, 6.4, 46]}, "second": {"300 K": [0.074, 0.72, 5.9, 18], "600 K": [0.059, 0.58, 4.9, 16], "900 K": [0.046, 0.44, 3.8, 14]}, "third": {"300 K": [0.014, 0.14, 1.2, 1.9], "600 K": [0.012, 0.12, 0.98, 2.1], "900 K": [0.0091, 0.085, 0.73, 2.1]}}, "undoped_seebeck_coefficient_microvolt_per_K": {"600 K": -59, "900 K": -56}, "undoped_seebeck_coefficient_with_scattering_by_density_of_states_microvolt_per_K": {"600 K": -244, "900 K": -150}, "undoped_seebeck_coefficient_by_axis_microvolt_per_K": {"best conducting": {"600 K": 182, "900 K": 99}, "second": {"600 K": -484, "900 K": -337}, "third": {"600 K": 305, "900 K": 327}}, "undoped_conductivity_over_relaxation_time_1e18_per_ohm_m_s": {"600 K": 0.00019, "900 K": 0.0093}, "undoped_conductivity_over_relaxation_time_by_axis_1e18_per_ohm_m_s": {"best conducting": {"600 K": 0.00028, "900 K": 0.012}, "second": {"600 K": 0.00022, "900 K": 0.012}, "third": {"600 K": 6.8e-05, "900 K": 0.0036}}, "undoped_carriers_of_each_sign_per_cm3": {"600 K": 2000000000000000.0, "900 K": 1.2e+17}, "fermi_level_above_the_conduction_band_bottom_eV": {"300 K": [-0.06, 0.01, 0.12, 0.36], "600 K": [-0.19, -0.06, 0.09, 0.36], "900 K": [-0.34, -0.16, 0.04, 0.35]}, "conductivity_mass_in_electron_masses": {"300 K": [0.47, 0.48, 0.57, 1.2], "600 K": [0.56, 0.57, 0.65, 1.3], "900 K": [0.69, 0.7, 0.78, 1.4]}, "seebeck_mass_in_electron_masses": {"300 K": [0.56, 0.56, 0.61, 0.6], "600 K": [0.62, 0.62, 0.67, 0.62], "900 K": [0.67, 0.67, 0.7, 0.6]}, "highest_power_factor_over_relaxation_time_1e10_W_per_m_K2_s": {"300 K": 3.7, "600 K": 10, "900 K": 16}, "doping_at_that_power_factor_per_cm3": {"300 K": 3e+19, "600 K": 1e+20, "900 K": 2e+20}, "seebeck_coefficient_at_that_power_factor_microvolt_per_K": {"300 K": -139, "600 K": -136, "900 K": -161}, "gap_of_these_bands_eV": 1.04}, "ground_state": {"method": "r²SCAN+rVV10", "program": "dft", "energy_above_hull_meV_per_atom": 36, "magnetic_order": "none"}, "notes_on_the_results": {"notes": ["The bands are r²SCAN's, corrected by a fit to HSE06's own levels at 38 k-points. Near the edges the fit misses a point that is left out of it by about 4 meV, on average.", "The bands have a gap of 1.04 eV, against a gap of 0.85 eV in r²SCAN with spin–orbit coupling.", "Within 0.3 eV of their bottom, the conduction bands have minima at the zone-boundary point k = (0.5, 0, −0.5) (one valley). Here k is in the reciprocal axes of the conventional cell. Valleys with a barrier of under 15 meV between them count as one. Where two bands cross, the interpolation can make the crossing look like a valley.", "The sums count the calculated bands' states within 1.2 eV of the band edges, with BoltzTraP2's limit on the Fermi function's argument (fd._FD_XMAX) set to 60. For the second set, our script finds the mean squared velocity at each energy in bins of 0.005 meV, on up to eight randomly shifted k-meshes.", "BoltzTraP2 interpolated the bands from 735 k-points that symmetry leaves distinct, and misses further points near the edges by about 1 meV. The crystal's lattice planes lie up to 10.2 Å apart, so each k-point near a band edge was put on a line of 12 across the zone, at right angles to those planes. As a check, the sums were repeated with lines of half as many, and with a Fourier series that is smoother from one line to the next, each time with other random shifts. That changes the given tables of Seebeck coefficients and conductivities by 1% or less, with a coefficient's size taken as at least 86 μV/K and at most 500.", "The undoped crystal's own electrons and holes change the coefficient by 10 μV/K or more up to 10¹⁸ per cm³ at 900 K, and the second set's often at heavier doping and lower temperature too. Those values hang on the gap, and on giving electrons and holes the same relaxation time.", "The undoped values hang on the gap, and the coefficient above all on the assumption that electrons and holes have the same relaxation time. At 600 K they hold only for a perfect crystal, since a real one's defects can outnumber so few carriers. At 300 K so few carriers cross the gap that they aren't given.", "The values without an axis are for grains of all orientations side by side. In so low a symmetry the axes are the conductivity's principal ones, which are found anew at each doping and temperature. It can conduct under 5% as well along the third as it does at best, so the coefficient there is of little use, and a few carriers of the other sign can set it."]}, "run_times": {"this_property": ["r²SCAN single point, 2 runs (10 atoms): 10 s (36 k-points) and 18 s (144 k-points) on 4 vCPUs (AMD EPYC).", "r²SCAN single point with band energies (10 atoms, 36 k-points, bands at 89 k-points): 8 s on 16 vCPUs (AMD EPYC).", "r²SCAN single point with band energies, 2 runs (10 atoms, 36 k-points): 14 s (bands at 19 k-points) and 16 s (bands at 41 k-points) on 4 vCPUs (AMD EPYC).", "r²SCAN+SOC single point with band energies, 8 runs (10 atoms, 36 k-points): from 12 s (bands at 17 k-points) to 67 s (bands at 68 k-points) on 16 vCPUs, summing to 4.2 min.", "Gaussian-process model of a hybrid's correction to the bands, 3 runs: 1 to 2 s each on 4 vCPUs (AMD EPYC), summing to 5 s.", "HSE06+SOC single point with band energies, 3 runs (10 atoms, 18 k-points, light settings): from 87 s (bands at 9 k-points) to 99 s (bands at 12 k-points) on 32 vCPUs (Intel Xeon), summing to 4.6 min.", "r²SCAN+SOC single point with band energies, 5 runs (10 atoms, 36 k-points): from 29 s (bands at 90 k-points) to 45 s (bands at 91 k-points) on 16 vCPUs (Intel Xeon), summing to 3.1 min.", "BoltzTraP2, band interpolation and Boltzmann transport, 3 runs (10 atoms, 8 bands): from 12 s (735 irreducible k-points) to 16 s (609 irreducible k-points) on 4 vCPUs (AMD EPYC), summing to 41 s.", "BoltzTraP2, band interpolation and search for valleys (10 atoms, 8 bands, 290 irreducible k-points): 4 s on 4 vCPUs (AMD EPYC).", "Together these used 4.6 vCPU-hours."]}}